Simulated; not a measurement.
{"material": "amorphous SiO₂/largely crystalline HfO₂ with an oxide layer of 75% Y and 25% Ga", "family": "dipole layers between amorphous silica and largely crystalline hafnia", "design": {"dopant": "Ga", "codopant": "Y", "share": 75}, "added_cations_1e14_per_cm2": {"Ga": 1.81, "Y": 5.44}, "method": "Learned potentials made this structure. NEP89 quenched the two films, and PET-MAD relaxed them, and then, with every mass set to 25 u, melted the middle of the stack at 5000 K, held it at 3200 K for 4.5 ps, cooled it to 1400 K in 9 ps and then to 100 K, and relaxed it. r²SCAN at 500 eV (PAW, Γ point, dipole correction) then relaxed it for up to 12 steps, towards 0.12 eV/Å. Atoms tagged 0 stayed where the potentials put them, and those tagged 2 moved as one body. The undoped stacks' and crystalline oxides' values were calculated beforehand in the DFT code, with the same PAW files. A threshold shift is the vacuum step of a blank, which is the same stack with a layer of HfO₂, less this stack's.", "check_against_measurements": "This method missed its check: for six elements, differences between mean shifts were 0.32 V off, where 0.25 was allowed and predicting no change gives 0.44. That supports a large change's direction, and not its size. The other quantities are unchecked. No measured shift was compared for Ga. Measured with Y alone, in other stacks: −0.14 V for 0.1 nm of its oxide, and −0.22 V for 0.7 nm (Zheng et al., IEEE Transactions on Electron Devices, 2022).", "limits": "There is no silicon channel, gate metal or fixed charge, and the layer was put at the interface by hand. The potentials have no explicit long-range electrostatics. PET-MAD's energies favour large dipoles more than r²SCAN's do, so it probably exaggerates differences between layers. The slab's free faces can set its gap. The melt's height is fixed by an assumed volume for each oxide, which the added thickness mostly repeats.", "note": "This is one small glass. Its step scatters from glass to glass by 0.6 to 1.2 V, depending on the layer, so only the mean of many is a prediction. A state's shares are as the DFT code divides it among the atoms, and another division would give other shares.", "zero_of_the_shifts": "The blank only adds HfO₂ to HfO₂, which should shift nothing, yet its vacuum step lies 0.26 ± 0.05 V from that of the stack with no layer, for an unknown cause. So the zero of these shifts is unsure by about that much, and those from the blank were mostly more negative than the measured ones. This layer's mean shift is negative from the blank and positive from the stack with no layer, so the calculation doesn't show which way it moves a threshold.", "threshold_shift_of_all_cells_V": {"mean": -0.229, "standard_error": 0.067, "cells": 128, "mean_from_the_stack_with_no_layer": 0.036}, "r2SCAN": {"vacuum_step_hafnia_less_silica_eV": -0.243, "slab_gap_eV": 3.272, "highest_filled_state_shares": {"Si": 0.0, "O": 0.95, "Hf": 0.05, "Y": 0.0, "Ga": 0.0}, "lowest_empty_state_shares": {"Si": 0.49, "O": 0.5, "Hf": 0.0, "Y": 0.01, "Ga": 0.0}, "threshold_shift_V": -1.552, "largest_force_left_eV_per_angstrom": 0.085, "dopants": {"Ga": {"effective_coordination_number": 4.25, "oxygen_bond_angstrom": 1.893, "share_of_its_oxygens_on_Si": 0.0, "share_of_its_oxygens_on_Hf": 0.67}, "Y": {"effective_coordination_number": 4.68, "oxygen_bond_angstrom": 2.228, "share_of_its_oxygens_on_Si": 0.39, "share_of_its_oxygens_on_Hf": 0.48}}, "Si_O_Si_bridges": 44, "oxygens_on_one_Si": 7, "O_O_bonds": 0}, "structure_from_the_learned_potentials": {"cell_angstrom": [10.5, 10.5, 29.0], "elements": "Si O O Si O O Si O O O O O O O O O O O Si Si O Si O O O O Si Si O O Si O O Si Si O Si O Si Si O O O O Si Si O O O O O O O Si Si O O O Si Si Si O O Si O O O Si O O O Si O O O O Hf O O O O Hf O O O O Hf O O O O O O Hf O Hf O O Hf O O O O Hf Hf Hf Hf Hf O Hf Hf Hf Hf O Hf Hf Hf O Hf O O O O Hf O Hf O O O O O O O O O O Hf O O Hf O Hf O O Y O O Y O O Y O O O Ga O Y O O O Y Ga Y O", "tags": "00100110100011011001000010011011101100100111100001101101110010010111010111121121111211222212122221221222112121112122112211122111221212221122211211111111111111111111", "positions_angstrom": [[9.808, 4.388, 6.064], [6.827, 3.411, 7.858], [8.975, 5.627, 11.654], [0.954, 9.727, 6.512], [6.502, 7.398, 5.516], [4.203, 7.674, 10.092], [2.994, 4.492, 9.315], [2.878, 5.903, 8.42], [8.633, 7.516, 9.853], [0.759, 0.532, 5.526], [5.803, 4.938, 6.068], [9.678, 7.114, 7.52], [6.39, 4.332, 10.31], [4.473, 0.538, 11.472], [9.866, 4.404, 7.679], [2.239, 9.774, 11.486], [9.909, 1.351, 11.996], [4.779, 7.23, 7.353], [6.358, 0.833, 6.5], [8.803, 0.355, 11.302], [8.28, 4.0, 5.67], [10.03, 7.358, 5.956], [0.396, 3.266, 5.572], [7.738, 0.859, 7.398], [5.609, 2.71, 12.216], [0.888, 8.255, 5.83], [6.811, 3.658, 6.262], [9.749, 6.711, 10.745], [0.734, 9.185, 13.655], [4.859, 0.7, 7.216], [0.079, 4.379, 9.113], [3.254, 8.018, 13.31], [2.941, 10.388, 14.092], [3.263, 0.778, 7.65], [5.826, 3.354, 9.124], [3.237, 4.841, 10.834], [3.914, 7.117, 8.696], [10.159, 9.804, 7.534], [5.82, 1.405, 11.272], [6.037, 6.415, 6.711], [4.265, 3.652, 8.677], [0.202, 3.717, 12.565], [5.882, 1.85, 9.71], [1.571, 3.761, 9.022], [2.332, 9.319, 13.059], [0.844, 1.93, 6.377], [7.196, 6.24, 7.87], [6.655, 10.052, 5.519], [10.175, 5.834, 5.39], [2.011, 1.826, 11.595], [0.228, 5.886, 9.753], [2.39, 1.992, 6.94], [0.043, 7.562, 11.851], [2.94, 0.636, 10.912], [7.415, 8.677, 5.913], [8.985, 9.493, 12.145], [9.63, 3.56, 10.173], [3.042, 0.799, 9.288], [9.21, 0.554, 8.045], [8.287, 7.394, 8.288], [0.729, 2.105, 12.571], [6.299, 2.237, 5.655], [8.869, 8.301, 5.269], [9.836, 8.451, 13.065], [10.222, 1.77, 7.576], [7.982, 3.537, 12.432], [7.242, 0.712, 11.585], [6.46, 4.074, 11.945], [7.6, 8.695, 7.555], [9.06, 0.366, 9.676], [2.43, 9.941, 7.18], [9.336, 4.061, 11.698], [4.553, 8.286, 17.976], [2.704, 0.236, 20.039], [6.328, 2.769, 19.755], [6.254, 9.013, 23.72], [4.524, 6.879, 19.597], [6.272, 8.01, 19.835], [2.756, 9.016, 23.722], [9.747, 2.775, 19.646], [1.019, 5.569, 18.114], [9.795, 9.446, 18.385], [7.999, 8.292, 17.965], [4.501, 6.61, 21.718], [4.536, 5.575, 18.1], [0.965, 8.349, 18.197], [4.499, 2.612, 23.294], [9.752, 6.574, 23.679], [1.003, 9.335, 21.909], [2.753, 3.761, 23.731], [9.647, 9.763, 16.28], [6.25, 1.32, 23.665], [6.044, 4.327, 16.063], [2.753, 10.45, 22.188], [0.995, 1.364, 21.709], [6.255, 10.451, 22.192], [4.499, 1.36, 21.708], [9.682, 7.979, 19.859], [9.754, 10.454, 22.195], [9.754, 9.018, 23.727], [7.914, 5.731, 17.789], [4.504, 9.333, 21.903], [8.003, 1.364, 21.713], [4.504, 7.866, 23.298], [1.018, 1.66, 19.532], [8.015, 1.702, 19.552], [1.0, 2.612, 23.299], [2.78, 4.246, 18.379], [6.248, 3.761, 23.722], [0.984, 6.88, 19.62], [8.001, 6.832, 19.556], [9.872, 4.269, 18.146], [8.006, 7.867, 23.299], [2.796, 7.969, 19.839], [6.251, 5.201, 22.198], [2.752, 5.202, 22.204], [6.196, 9.487, 18.424], [7.882, 0.361, 18.005], [1.004, 7.868, 23.304], [9.751, 1.322, 23.669], [2.615, 9.31, 16.393], [4.524, 0.264, 18.133], [6.285, 0.235, 20.058], [9.753, 5.204, 22.205], [8.006, 6.612, 21.717], [2.781, 9.434, 18.409], [9.745, 0.242, 19.985], [8.015, 1.442, 15.012], [8.004, 4.086, 21.912], [8.007, 9.335, 21.906], [2.77, 5.479, 20.067], [2.753, 6.573, 23.675], [6.315, 5.455, 20.001], [2.749, 1.319, 23.66], [1.002, 4.088, 21.917], [6.256, 6.571, 23.669], [6.185, 4.25, 18.25], [4.507, 3.062, 18.121], [4.498, 4.084, 21.907], [8.001, 2.615, 23.299], [9.75, 3.763, 23.731], [4.508, 1.658, 19.592], [9.667, 5.444, 19.944], [0.999, 6.615, 21.721], [1.413, 4.153, 14.944], [8.946, 7.749, 14.202], [2.967, 4.413, 16.348], [7.527, 7.318, 15.945], [2.726, 2.742, 19.84], [8.001, 3.127, 17.771], [1.11, 0.094, 15.586], [1.035, 0.358, 17.955], [3.247, 5.136, 13.998], [6.508, 9.378, 16.089], [4.469, 5.209, 15.484], [1.057, 3.056, 17.924], [4.347, 8.854, 15.311], [5.949, 5.338, 12.737], [5.348, 6.897, 15.362], [9.908, 4.326, 15.98], [4.004, 6.196, 12.271], [7.984, 0.069, 16.093], [7.953, 3.42, 15.487], [1.054, 1.994, 14.167]]}, "structure_after_r2SCAN": {"cell_angstrom": [10.5, 10.5, 29.0], "elements": "Si O O Si O O Si O O O O O O O O O O O Si Si O Si O O O O Si Si O O Si O O Si Si O Si O Si Si O O O O Si Si O O O O O O O Si Si O O O Si Si Si O O Si O O O Si O O O Si O O O O Hf O O O O Hf O O O O Hf O O O O O O Hf O Hf O O Hf O O O O Hf Hf Hf Hf Hf O Hf Hf Hf Hf O Hf Hf Hf O Hf O O O O Hf O Hf O O O O O O O O O O Hf O O Hf O Hf O O Y O O Y O O Y O O O Ga O Y O O O Y Ga Y O", "tags": "00100110100011011001000010011011101100100111100001101101110010010111010111121121111211222212122221221222112121112122112211122111221212221122211211111111111111111111", "positions_angstrom": [[9.808, 4.388, 6.064], [6.827, 3.411, 7.858], [8.925, 5.632, 11.574], [0.954, 9.727, 6.512], [6.502, 7.398, 5.516], [4.238, 7.694, 10.076], [3.002, 4.496, 9.325], [2.878, 5.903, 8.42], [8.625, 7.536, 9.841], [0.759, 0.532, 5.526], [5.803, 4.938, 6.068], [9.678, 7.114, 7.52], [6.398, 4.325, 10.267], [4.452, 0.519, 11.403], [9.866, 4.404, 7.679], [2.134, 9.827, 11.257], [9.903, 1.389, 11.895], [4.779, 7.23, 7.353], [6.358, 0.833, 6.5], [8.794, 0.362, 11.267], [8.28, 4.0, 5.67], [10.03, 7.358, 5.956], [0.396, 3.266, 5.572], [7.738, 0.859, 7.398], [5.611, 2.685, 12.17], [0.888, 8.255, 5.83], [6.811, 3.658, 6.262], [9.744, 6.702, 10.692], [0.753, 9.198, 13.48], [4.859, 0.7, 7.216], [0.085, 4.36, 9.097], [3.3, 8.159, 13.029], [2.898, 10.553, 13.746], [3.263, 0.778, 7.65], [5.816, 3.343, 9.106], [3.294, 4.861, 10.824], [3.914, 7.117, 8.696], [10.159, 9.804, 7.534], [5.805, 1.374, 11.227], [6.037, 6.415, 6.711], [4.265, 3.652, 8.677], [0.213, 3.782, 12.378], [5.876, 1.84, 9.675], [1.579, 3.754, 9.033], [2.3, 9.39, 12.83], [0.844, 1.93, 6.377], [7.196, 6.24, 7.87], [6.655, 10.052, 5.519], [10.175, 5.834, 5.39], [2.013, 1.907, 11.456], [0.221, 5.866, 9.718], [2.39, 1.992, 6.94], [0.078, 7.55, 11.749], [2.924, 0.682, 10.843], [7.415, 8.677, 5.913], [8.998, 9.496, 12.076], [9.565, 3.546, 10.085], [3.066, 0.873, 9.244], [9.21, 0.554, 8.045], [8.287, 7.394, 8.288], [0.726, 2.175, 12.415], [6.299, 2.237, 5.655], [8.869, 8.301, 5.269], [9.872, 8.442, 12.951], [10.222, 1.77, 7.576], [7.981, 3.516, 12.362], [7.222, 0.674, 11.522], [6.444, 4.053, 11.884], [7.6, 8.695, 7.555], [9.047, 0.356, 9.649], [2.43, 9.941, 7.18], [9.304, 4.075, 11.598], [4.543, 8.175, 17.441], [2.747, 0.119, 19.51], [6.338, 2.651, 19.274], [6.253, 8.894, 23.164], [4.511, 6.748, 19.024], [6.264, 7.885, 19.282], [2.754, 8.897, 23.166], [9.723, 2.67, 19.125], [1.029, 5.416, 17.474], [9.804, 9.318, 17.866], [8.027, 8.155, 17.439], [4.499, 6.492, 21.161], [4.497, 5.489, 17.431], [0.957, 8.192, 17.648], [4.497, 2.494, 22.738], [9.751, 6.456, 23.122], [1.001, 9.216, 21.352], [2.751, 3.642, 23.175], [9.704, 9.804, 15.81], [6.248, 1.201, 23.108], [6.108, 4.384, 15.611], [2.751, 10.331, 21.632], [0.993, 1.246, 21.152], [6.253, 10.332, 21.635], [4.497, 1.241, 21.152], [9.7, 7.859, 19.342], [9.752, 10.336, 21.638], [9.753, 8.899, 23.17], [7.931, 5.58, 17.35], [4.502, 9.214, 21.346], [8.001, 1.245, 21.156], [4.503, 7.748, 22.742], [0.982, 1.555, 19.033], [8.002, 1.576, 19.022], [0.998, 2.494, 22.742], [2.755, 4.049, 17.849], [6.246, 3.642, 23.165], [0.985, 6.722, 19.044], [8.012, 6.747, 19.046], [9.801, 4.154, 17.631], [8.004, 7.748, 22.743], [2.784, 7.822, 19.308], [6.249, 5.082, 21.641], [2.75, 5.083, 21.648], [6.207, 9.369, 17.89], [7.866, 0.233, 17.487], [1.002, 7.75, 22.747], [9.749, 1.203, 23.113], [2.585, 9.26, 15.927], [4.54, 0.148, 17.557], [6.27, 0.118, 19.51], [9.751, 5.086, 21.649], [8.004, 6.494, 21.16], [2.766, 9.302, 17.914], [9.729, 0.127, 19.449], [7.862, 1.295, 14.494], [8.002, 3.968, 21.355], [8.005, 9.217, 21.35], [2.781, 5.344, 19.485], [2.751, 6.455, 23.118], [6.247, 5.349, 19.446], [2.747, 1.2, 23.103], [1.0, 3.969, 21.36], [6.254, 6.452, 23.113], [6.208, 4.119, 17.77], [4.542, 2.953, 17.656], [4.496, 3.965, 21.35], [7.999, 2.496, 22.742], [9.748, 3.645, 23.174], [4.518, 1.507, 19.058], [9.711, 5.334, 19.394], [0.997, 6.497, 21.164], [1.324, 4.267, 14.728], [8.969, 7.651, 13.998], [3.06, 3.996, 15.855], [7.423, 7.052, 15.503], [2.704, 2.601, 19.295], [7.96, 2.977, 17.264], [1.156, 0.217, 15.284], [1.048, 0.209, 17.537], [3.049, 5.425, 13.866], [6.543, 9.242, 15.628], [4.414, 5.233, 15.288], [1.003, 2.908, 17.352], [4.388, 8.908, 14.957], [5.987, 5.309, 12.694], [5.268, 6.9, 14.892], [9.733, 4.283, 15.517], [4.071, 6.287, 12.229], [7.994, -0.068, 15.58], [7.873, 3.28, 14.96], [1.013, 2.091, 13.992]]}, "run_times": ["melt and quench of 2 cells with the learned potential PET-MAD, 64 runs (164 atoms): 2,831 to 5,038 s each on 4 vCPUs (AMD EPYC, Intel Xeon).", "r²SCAN relaxation, 128 runs (164 atoms): 103 to 878 s each on 16 vCPUs (AMD EPYC, Intel Xeon).", "HSE06 single point, 4 runs (164 atoms): 434 to 702 s each on 16 vCPUs (AMD EPYC, Intel Xeon)."]}